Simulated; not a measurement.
{"formula": "ZrS2", "space_group": "P-3m1", "property": "point defect", "of": {"defect": "interstitial Zr"}, "method": {"name": "r²SCAN+rVV10 supercell at one k-point, searched from several starting structures in PBEsol, corrected for its size, and set against HSE06's band edges", "program": "VASP 6.6.1, with our DFT code for the band edges and the permittivity, and pydefect 0.10.1 for the correction"}, "notes": ["Charges from +4 to +2 were calculated, in a supercell of 54 atoms whose images lie 11.0 Å apart. There, at one mean-value k-point, away from Γ, VASP relaxed eleven defect structures with PBEsol, and then, with r²SCAN+rVV10, the best at each charge that the defect held. A relaxation stops, often at its first step in the second functional, once it is predicted to gain under 4 meV more in the first or 8 meV in the second, and that gain is counted. One that runs out of steps may have up to 50 meV left. The size correction (after Kumagai and Oba) uses a static permittivity of 6 to 43 by axis.", "Each charge's spin was chosen at a k-point that splits degenerate levels, and in PBEsol unless another came close there, so a higher one may be the true one. Only the nearest neighbours are listed, so longer bonds may be left out.", "The remaining notes are on the crystal's structure and ground state.", "A crystal with this formula and space group has been made, but this one began from another, predicted structure, and needn't have the same arrangement of atoms.", "The gap in r²SCAN+rVV10 is typically 20 to 30% too narrow, by our tests."], "caution": "Some of these results are doubtful; see the notes after them.", "values": {"host_band_gap_eV": 1.68, "stable_charges": [4, 1], "further_charges_may_be_stable": true, "transition_levels": [{"charges": "+4/+1", "above_valence_band_eV": 1.63, "below_conduction_band_eV": 0.05}], "formation_energy_with_fermi_level_at_valence_band_top_eV": {"+4": -5.54, "+3": -3.88, "+2": -2.25, "+1": -0.66}, "formation_energy_with_fermi_level_in_mid_gap_eV": -2.19, "growth_for_these_energies": {"favours_the_defect": "most", "chemical_potentials_from_elements_at_0_K_eV": {"Zr": -2.79}, "in_equilibrium_with": ["solid Zr₅S₈ (structure by analogy)"]}, "opposite_growth": {"chemical_potentials_from_elements_at_0_K_eV": {"Zr": -4.65}, "in_equilibrium_with": ["solid ZrS₃ from the Materials Project"], "adds_to_formation_energy_eV": 1.86}}, "structure": {"cell": {"a": 3.674, "c": 5.862}, "sites": [["Zr", "1a", 0, 0, 0], ["S", "2d", "1/3", "2/3", 0.2461]], "relaxed_in": "r²SCAN+rVV10", "starting_structure": "a guess, made by putting other elements into another crystal's structure, and relaxing or resizing it with learned potentials"}, "ground_state": {"method": "r²SCAN+rVV10", "program": "our DFT code", "energy_above_hull_meV_per_atom": 0, "magnetic_order": "none"}, "notes_on_the_results": {"notes": ["Aligned by the mean electrostatic potential, HSE06's valence-band top lies 0.31 eV below r²SCAN+rVV10's, and its conduction-band bottom 0.20 eV above r²SCAN+rVV10's, whose gap is 1.17 eV with the supercell's settings. Unless it is said below, a deep level stays put while those edges move, so its depth changes by that edge's shift.", "The level (+4/+1) takes more than one electron at once, but there the charge +3 lies 0.03 eV higher and +2 lies 0.03 eV higher, so near that a negative U isn't shown.", "At a charge of +4, it has 6 S at 2.56 Å. At a charge of +2, it has 6 S at 2.59 Å and 2 Zr at 3.15 Å.", "From its element at 0 K, whatever else that would form, it costs 2.79 eV less.", "Where Zr has a partly filled d or f shell, its levels are less sure, since r²SCAN misplaces such a shell. No run was made at a charge of +1 and 0, so a deeper state there isn't ruled out. No run was made at a negative charge, since the search stops where PBEsol shows no level of the defect's own for more electrons, so such a state isn't ruled out.", "No charge more negative than +1 was calculated. The defect may rearrange again to take more carriers, so which of those are stable isn't known.", "These numbers aren't settled, and are only for information. With the Fermi level at the valence-band top, the formation energy came out at 1.00 eV at a charge of 0. Counted from the valence-band top, the runs put the level (+1/0) at 1.66 eV.", "With the Fermi level less than 1.38 eV above the valence-band top its energy is below zero, so it would form until it had pushed the Fermi level back.", "The remaining notes are on the crystal's structure and ground state.", "The crystal's relaxation began in space group P-3m1 with 9 atoms in the primitive cell, and ended within 0.03 Å of a smaller cell in that group."], "on_the_method": {"known_error": "This sort of defect wasn't checked systematically, but donors' levels deeper than 0.1 eV were 0.4 eV from measured ones on average, and anion vacancies' 0.6 eV; formation energies were 0.5 eV off for Schottky and Frenkel pairs, nearly all in halides, and a like calculation of neutral oxygen vacancies was 0.8 eV off."}}, "run_times": {"this_property": ["Our DFT code, r²SCAN single point, 2 runs (3 atoms): 3 s (144 k-points) and 4 s (700 k-points) on 4 vCPUs (AMD EPYC).", "Our DFT code, r²SCAN single point with band energies, 2 runs (3 atoms, 144 k-points): 4 s (bands at 41 k-points) and 6 s (bands at 127 k-points) on 4 vCPUs (AMD EPYC).", "Our DFT code, HSE06 single point with band energies (3 atoms, 288 k-points, bands at 3 k-points): 15 s on 16 vCPUs (Intel Xeon).", "Our DFT code, r²SCAN single point with band energies (3 atoms, 288 k-points, bands at 4 k-points): 4 s on 4 vCPUs (Intel Xeon).", "Our DFT code, r²SCAN DFPT Γ-point phonons, permittivity and Born charges with their ground state (3 atoms, 288 k-points, further k-points of its own for the field's response): 17 s on 4 vCPUs (Intel Xeon).", "pydefect, finite-size charge corrections, 14 runs: 2 to 4 s each on 4 vCPUs, summing to 34 s.", "Its runs, timed or not, include those on the perfect crystal, and any on an element, but not those behind its hull of competing phases."]}}